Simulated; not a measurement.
{"formula": "Sr2VN3", "space_group": "C2/c", "property": "point defect", "of": {"defect": "W on V's site"}, "method": {"name": "r²SCAN supercell at one k-point, searched from several starting structures in PBEsol, relaxed in VASP, given its energies by single points in our DFT code, corrected for its size, and set against HSE06's band edges", "program": "VASP 6.6.1 for the supercells' structures, with our DFT code for their energies, our DFT code for the band edges and the permittivity, and pydefect 0.10.1 for the correction", "known_error": "Twenty donors' levels were 0.15 eV from measured ones on average, but the seven deeper than 0.1 eV were 0.4 off and the worst 1.4; formation energies were 0.5 eV off for Schottky and Frenkel pairs, nearly all in halides, and a like calculation of neutral oxygen vacancies was 0.8 eV off. All those tests but the oxygen vacancies' had VASP's energies for the supercells, and not our DFT code's. The cells weren't relaxed again in our DFT code, which would usually change the energies only slightly."}, "notes": ["Charges from +1 to −1 were calculated, in a supercell of 72 atoms whose images lie 10.2 Å apart. There, at one mean-value k-point, away from Γ, VASP relaxed ten defect structures with PBEsol, and then, with r²SCAN, the best at each charge that the defect held. A relaxation stops, often at its first step in the second functional, once it is predicted to gain under 4 meV more in the first or 8 meV in the second, and that gain is counted. One that runs out of steps may have up to 50 meV left. The size correction (after Kumagai and Oba) uses a static permittivity of 15 to 25 by axis.", "Spin–orbit coupling is left out, though it is strong in the 5d shell of W, so any level or spin that involves that shell is less sure.", "The remaining notes are on the crystal's structure and ground state.", "The gap in r²SCAN is typically 20 to 30% too narrow, by our tests."], "caution": "Some of these results are doubtful; see the notes after them.", "values": {"host_band_gap_eV": 2.54, "stable_charges": [1, 0], "further_charges_may_be_stable": true, "transition_levels": [{"charges": "+1/0", "above_valence_band_eV": 2.5, "below_conduction_band_eV": 0.03, "kind": "shallow donor"}], "formation_energy_with_fermi_level_at_valence_band_top_eV": {"+1": -1.89, "0": 0.61}, "formation_energy_with_fermi_level_in_mid_gap_eV": -0.63, "growth_for_these_energies": {"favours_the_defect": "most", "chemical_potentials_from_elements_at_0_K_eV": {"W": -0.31, "V": -1.68}, "in_equilibrium_with": ["solid VN from the Materials Project", "solid Sr₅W₂N₇ (structure by analogy)"]}}, "structure": {"cell": {"a": 5.703, "b": 10.987, "c": 12.296, "beta": 90.75}, "sites": [["Sr", "8f", 0.2456, 0.1109, 0.4228], ["Sr", "8f", 0.2464, 0.1973, 0.8539], ["V", "8f", 0.2449, 0.4978, 0.3359], ["N", "4e", 0, 0.0237, 0.25], ["N", "4e", 0, 0.5516, 0.25], ["N", "8f", 0.2239, 0.3399, 0.3666], ["N", "8f", 0.2394, 0.0894, 0.0467]], "relaxed_in": "r²SCAN", "starting_structure": "a calculated one from the Materials Project"}, "ground_state": {"method": "r²SCAN", "program": "our DFT code", "energy_above_hull_meV_per_atom": 0, "magnetic_order": "none"}, "notes_on_the_results": {"notes": ["Aligned by the mean electrostatic potential, HSE06's valence-band top lies 0.40 eV below r²SCAN's, and its conduction-band bottom 0.28 eV above r²SCAN's, whose gap is 1.85 eV with the supercell's settings. Unless it is said below, a deep level stays put while those edges move, so its depth changes by that edge's shift.", "The formation energies and levels are from single points in our DFT code with r²SCAN, at the same k-point, on the structures that VASP relaxed: the perfect cell's and the defect's at a charge of +1, and also as the trapped electron distorts it. The elements' energies are our DFT code's too, as the chemical potentials are. The structures, the spins, the orbitals that decide which states count and the band masses are VASP's. So are r²SCAN's own gap and band edges above.", "The level (+1/0) is shallow: no deeper state of its electron was found by a search that began in PBEsol, and a hydrogen-like model with a calculated band mass of 0.78 free-electron masses binds it by roughly 0.034 eV.", "At a charge of +1, it has 4 N at 1.84 to 1.89 Å, where V had 4 N at 1.76 to 1.84 Å.", "Where W has a partly filled d or f shell, its levels are less sure, since r²SCAN misplaces such a shell. At a charge of −1 the extra electrons spread widely from each of the search's usual starting structures that settled in PBEsol, whose conduction band lies too low. So four distorted starting structures were relaxed again at a k-point where that band lies 0.28 eV higher. None gave a settled structure with those electrons localised in the gap. A DX centre isn't ruled out.", "N₂ is taken as no richer than at 1000 K and 1 bar, and all else is at 0 K. With the Fermi level less than 1.89 eV above the valence-band top its energy is below zero, so it would form until it had pushed the Fermi level back.", "Only the nearest neighbours are listed, so longer bonds may be left out. HSE06 often makes so wide a gap too narrow, by a few tenths of an eV or, in the widest, by over 2 eV, so levels may lie further from one edge or both than is given, and one just inside the true gap may be missed. The edges' error also passes into the formation energies of charged states, and of those with a shallow or localised carrier."]}, "run_times": {"this_property": ["Our DFT code, r²SCAN single point, 4 runs: from 16 s (24 atoms, 30 k-points) to 77 s (72 atoms, 1 k-point, charged cell) on 4 vCPUs, summing to 3.1 min.", "Our DFT code, HSE06 single point with band energies (24 atoms, 30 k-points, bands at 5 k-points): 4.6 min on 16 vCPUs (AMD EPYC).", "Our DFT code, r²SCAN single point with band energies (24 atoms, 75 k-points, bands at 4 k-points): 12 s on 16 vCPUs (AMD EPYC).", "Our DFT code, r²SCAN single point with band energies (24 atoms, 75 k-points, bands at 13 k-points): 3.2 min on 4 vCPUs (Intel Xeon).", "Our DFT code, r²SCAN DFPT Γ-point phonons, permittivity and Born charges with their ground state (24 atoms, 48 k-points, further k-points of its own for the field's response): 99 s on 16 vCPUs (AMD EPYC).", "pydefect, finite-size charge corrections, 15 runs: 2 to 4 s each on 4 vCPUs (AMD EPYC), summing to 37 s.", "Its runs, timed or not, include those on the perfect crystal, and any on an element, but not those behind its hull of competing phases."]}}